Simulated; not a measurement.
{"formula": "LiSrAl3N4", "space_group": "P-1", "property": "an insulator's gap by self-consistent GW, the same whatever the starting functional", "method": {"name": "QSGW, starting from the crystal as relaxed in r²SCAN", "program": "VASP 6.6.1; our DFT code", "as_run": ["QSGW, by VASP on top of our DFT code's G₀W₀, on the structure that r²SCAN relaxed in our DFT code, without spin–orbit coupling or phonons. Starting from HSE06, the levels and orbitals are iterated in both G and the screening."], "by_quantity": ["band gap, least direct gap: QSGW"], "in_general": "Quasiparticle self-consistent GW iterates the levels and orbitals until they reproduce themselves, so it doesn't depend on the starting functional. Its screening lacks the attraction between electrons and holes and is too weak, so its gaps were 0.55 eV wider than measured ones on average over 154 crystals (Großmann and colleagues, 2025). Spin–orbit coupling and phonons, which both narrow gaps, are left out. Our DFT code calculates the first step and VASP the further cycles. Our own scripts extrapolate the first step in plane waves and k-points, add the cycles' change, corrected for their coarse mesh, and interpolate onto denser bands."}, "notes": ["QSGW, by VASP on top of our DFT code's G₀W₀, on the structure that r²SCAN relaxed in our DFT code, without spin–orbit coupling or phonons. Starting from HSE06, the levels and orbitals are iterated in both G and the screening."], "values": {"band_gap_by_QSGW_in_eV": 5.74, "least_direct_gap_by_QSGW_in_eV": 6.06}, "structure": {"cell": {"a": 5.838, "b": 7.473, "c": 9.917, "alpha": 83.63, "beta": 76.83, "gamma": 79.59}, "sites": [["Li", "2i", 0.0313, 0.1738, 0.3881], ["Li", "2i", 0.2897, 0.3203, 0.8552], ["Sr", "2i", 0.4762, 0.1159, 0.1283], ["Sr", "2i", 0.4957, 0.366, 0.3727], ["Al", "2i", 0.031, 0.939, 0.1244], ["Al", "2i", 0.0524, 0.4543, 0.6232], ["Al", "2i", 0.0635, 0.7035, 0.8669], ["Al", "2i", 0.3216, 0.057, 0.6003], ["Al", "2i", 0.325, 0.5597, 0.1019], ["Al", "2i", 0.3318, 0.7915, 0.3525], ["N", "2i", 0.1144, 0.4171, 0.2202], ["N", "2i", 0.1263, 0.145, 0.9957], ["N", "2i", 0.1507, 0.6324, 0.4716], ["N", "2i", 0.1589, 0.9093, 0.7387], ["N", "2i", 0.3018, 0.7908, 0.1674], ["N", "2i", 0.331, 0.2952, 0.6438], ["N", "2i", 0.3373, 0.0228, 0.4117], ["N", "2i", 0.3488, 0.5686, 0.9075]], "relaxed_in": "r²SCAN", "starting_structure": "a calculated one from the Materials Project"}, "notes_on_the_results": {"notes": ["Band gap by QSGW: 5.74 eV, indirect, from a point near k = (0.13, 0.33, 0.5) to the zone-boundary point k = (0.5, 0.5, 0.5). The least direct gap is 6.06 eV, at a point near k = (0.24, 0.41, 0.56). Here k is in the reciprocal axes of the conventional cell.", "Between the two edge states HSE06 gives a gap of 4.10 eV, one step of GW from it gives 5.08 and QSGW gives 5.74."], "on_the_method": {"caveats": ["The numerical error is about ±0.13 eV, its largest part from the first step's extrapolations."], "uncertainty_of_the_calculation": {"band gap": "0.13 eV"}}}, "run_times": {"this_calculation": ["Our DFT code, G₀W₀@HSE06 quasiparticle energies with their ground state (36 atoms, 8 k-points, 1,022 bands, 100 eV screening cutoff): 66 s on 16 vCPUs (Intel Xeon).", "Our DFT code, G₀W₀@HSE06 quasiparticle energies with their ground state (36 atoms, 16 k-points, 1,022 bands, 100 eV screening cutoff): 73 s on 60 vCPUs (AMD EPYC).", "Our DFT code, G₀W₀@r²SCAN quasiparticle energies with their ground state, 2 runs (36 atoms, 2 k-points): 34 s (1,022 bands, 100 eV screening cutoff) and 67 s (1,142 bands, 105 eV screening cutoff) on 4 vCPUs (Intel Xeon).", "Our DFT code, G₀W₀@r²SCAN quasiparticle energies with their ground state (36 atoms, 2 k-points, 2,121 bands, 165 eV screening cutoff): 50 s on 16 vCPUs (Intel Xeon).", "Our DFT code, G₀W₀@r²SCAN quasiparticle energies with their ground state (36 atoms, 2 k-points, 4,066 bands, 260 eV screening cutoff): 2.0 min on 60 vCPUs (AMD EPYC).", "Our DFT code, r²SCAN single point with band energies (36 atoms, 30 k-points, bands at 8 k-points): 30 s on 16 vCPUs (Intel Xeon)."]}}